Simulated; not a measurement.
{"formula": "Ni3(AsO4)2", "space_group": "P2_1/c", "property": "magnetic ground state among collinear orders", "method": {"name": "r²SCAN+U (U = 2.4 eV on Ni)", "program": "dft", "known_error": "On oxides and halides with a U in our tests, it told rightly whether a magnet has a net moment or is an antiferromagnet in 158 of 184, missed measured ordered moments by 0.3 μB on average, and gave an order to 10 of 11 that really have none. Its competing phases and elements may have used any of our builds. Put on one zero, their energies agreed within 0.13 meV per atom in nine of ten, but about one magnetic run in fifty ended in another state."}, "notes": ["The moments are spins alone, and a site's is that within a sphere whose radius is about 0.4 of its atom's shortest bond.", "A label such as Ni1 counts that element's sites, in the structure's order.", "In our tests on oxides of divalent Mn or Ni, the gap in r²SCAN with a U was mostly too narrow, by up to 1.8 eV."], "caution": "Some of these results are doubtful; see the notes after them.", "structure": {"cell": {"a": 5.776, "b": 9.574, "c": 10.203, "beta": 92.88}, "sites": [["Ni", "4e", 0.1162, 0.1348, 0.4657], ["Ni", "4e", 0.358, 0.1364, 0.216], ["Ni", "4e", 0.3614, 0.6228, 0.5578], ["As", "4e", 0.1254, 0.0561, 0.7953], ["As", "4e", 0.3663, 0.6565, 0.8812], ["O", "4e", 0.1139, 0.0044, 0.1325], ["O", "4e", 0.1179, 0.0072, 0.6356], ["O", "4e", 0.1327, 0.2329, 0.8057], ["O", "4e", 0.1553, 0.7326, 0.965], ["O", "4e", 0.368, 0.019, 0.3815], ["O", "4e", 0.3727, 0.5111, 0.3771], ["O", "4e", 0.3839, 0.7251, 0.729], ["O", "4e", 0.3969, 0.2444, 0.5468]], "relaxed_in": "r²SCAN+U (U = 2.4 eV on Ni)", "starting_structure": "a measured one from the Crystallography Open Database"}, "values": {"magnetic_order": "antiferromagnetic", "kind_of_order_is_decided_in_this_method": true, "net_moment_μB_per_formula_unit": 0.0, "site_moments_μB": {"Ni1": [1.71, -1.71], "Ni2": [1.7, -1.7], "Ni3": [1.7, -1.7], "O1": [0.05, -0.05], "O3": [0.05, -0.05], "O5": [0.05, -0.05]}, "list_of_orders": [{"order": "the ground state's order (spins opposed in none of the Ni2–Ni3 pairs at 2.96 Å, all of the Ni1–Ni1 pairs at 3.01 Å and all of the Ni3–Ni3 pairs at 3.11 Å)", "energy_meV_per_magnetic_atom": -8.4}, {"order": "spins opposed in all of the Ni2–Ni3 pairs at 2.96 Å, none of the Ni1–Ni1 pairs at 3.01 Å and none of the Ni3–Ni3 pairs at 3.11 Å", "energy_meV_per_magnetic_atom": -6.5}, {"order": "spins opposed in all of the Ni2–Ni3 pairs at 2.96 Å, all of the Ni1–Ni1 pairs at 3.01 Å and none of the Ni3–Ni3 pairs at 3.11 Å", "energy_meV_per_magnetic_atom": -6.4}, {"order": "parallel spins", "energy_meV_per_magnetic_atom": 0}]}, "ground_state": {"method": "r²SCAN+U", "program": "dft", "energy_above_hull_meV_per_atom": 0}, "notes_on_the_results": {"notes": ["By their coarse meshes of k-points, the list's energies can be several meV off.", "Spins are parallel out to 2.97 Å, and opposed in all of the Ni1–Ni1 pairs at 3.01 Å and in all of the Ni3–Ni3 pairs at 3.11 Å. The spins form (100) layers 1.3 to 1.6 Å apart, two up and two down.", "This is the lowest state found from 65 collinear starts. The list's distances and energies, per Ni, are from rougher runs with fewer k-points, on the structure relaxed from parallel spins. With the full k-points, and relaxed only where that promised a gain, this state lies 8.4 meV per Ni below parallel spins. Relaxing this order promised next to no gain, so its structure is the one to which the parallel start relaxed. The list leaves out further states, from −6.4 up."]}}